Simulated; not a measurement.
{"formula": "Nb3SeI4Cl3", "space_group": "P3m1", "property": "Bader charges", "method": {"name": "r²SCAN+rVV10, with Bader's analysis of the density", "program": "our DFT code", "known_error": "In our tests on over 100 crystals, our DFT code's and VASP's mean charges of an element differed by 0.01 e in the median, and by about 0.3 e at most, in perchlorates, where our DFT code's match a calculation with all the electrons."}, "notes": ["A Bader charge is not an oxidation state: in a salt it's usually smaller, and in an alloy it also counts how the atoms share the space.", "Our own script averages the atoms' charges, and gives any maximum of the density on a bond between two like atoms of a non-metal or metalloid to those atoms.", "The values leave out spin–orbit coupling."], "caution": "The crystal's structure or ground state is in some doubt; see the notes after the results.", "structure": {"cell": {"a": 7.409, "c": 6.517}, "sites": [["Nb", "3d", 0.1297, 0.8703, 0], ["Se", "1a", 0, 0, 0.2913], ["I", "1b", "1/3", "2/3", 0.763], ["I", "3d", 0.5032, 0.4968, 0.2393], ["Cl", "3d", 0.8421, 0.1579, 0.7618]], "relaxed_in": "r²SCAN+rVV10", "starting_structure": "a calculated one from the Open Quantum Materials Database"}, "values": {"mean_charges_e": {"Nb": 1.46, "Se": -0.7, "I": -0.46, "Cl": -0.6}, "mean_basin_volumes_Å3": {"Nb": 14.4, "Se": 28.8, "I": 38.4, "Cl": 28.0}}, "ground_state": {"method": "r²SCAN+rVV10", "program": "our DFT code", "energy_above_hull_meV_per_atom": 0, "magnetic_order": "none"}, "notes_on_the_results": {"notes": ["The remaining notes are on the crystal's structure and ground state.", "At its size, the gap in r²SCAN+rVV10 is typically 20 to 40% too narrow, by our tests, and can be under half the real one."]}, "run_times": {"this_property": ["Our DFT code, r²SCAN+rVV10 single point with Bader charges (11 atoms, 150 k-points): 34 s on 4 vCPUs (AMD EPYC)."]}}